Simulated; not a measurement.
{"formula": "Rb2MgPu2S6", "space_group": "C2/m", "property": "magnetic ground state among collinear orders", "method": {"name": "r²SCAN+rVV10", "program": "dft", "known_error": "On compounds of Ce, Yb and the actinides in our tests, it told rightly whether a magnet has a net moment or is an antiferromagnet in 29 of 41, and gave moments to 30 of 43 that have no magnetic order."}, "notes": ["The moments are spins alone, and a site's is that within a sphere whose radius is about 0.4 of its atom's shortest bond.", "A label such as S1 counts that element's sites, in the structure's order.", "The values with spin–orbit coupling rest on a further run, with no atom moved and the spins started along c. All the others leave it out. A small change in an actinide's spin doesn't show that the coupling matters little.", "A partly filled 5f shell has several states in r²SCAN, and a calculation can end in one that is up to 0.1 eV per atom above the lowest, with another gap and another ranking of the magnetic orders.", "The moments on plutonium are the spins alone, without the orbital moment, which opposes the spin and is usually as large or larger. The real moments on plutonium, and their order, may be quite different, or they may vanish. With five 5f electrons plutonium's real moment is about 1 μB at most, and with six it is zero, so a larger spin here doesn't mean a larger real moment.", "r²SCAN puts the filled 5f levels of plutonium too high and the empty ones too low, so the real gap may be much wider than r²SCAN's.", "With spin–orbit coupling a gap in r²SCAN+rVV10 is usually too narrow, so it needn't be nearer the real one than the gap without."], "caution": "Some of these results are doubtful; see the notes after them.", "values": {"magnetic_order": "ferromagnetic", "kind_of_order_is_decided_in_this_method": false, "net_moment_μB_per_formula_unit": 8.0, "magnetisation_T": 0.3, "site_moments_μB": {"Pu": 4.01, "S1": -0.09, "S2": -0.09}, "with_spin_orbit": {"sizes_of_spin_moments_μB": {"Pu": 3.81}, "net_spin_moment_μB_per_formula_unit": 7.72}, "without_it_on_the_same_k_points": {"sizes_of_spin_moments_μB": {"Pu": 4.01}, "net_spin_moment_μB_per_formula_unit": 8.0}, "list_of_orders": [{"order": "parallel spins", "energy_meV_per_magnetic_atom": 0}, {"order": "spins opposed in none of the Pu–Pu pairs at 3.89 Å, none at 3.97 Å and half at 8.02 Å", "energy_meV_per_magnetic_atom": 0.0}, {"order": "spins opposed in none of the Pu–Pu pairs at 3.89 Å, none at 3.97 Å and all at 8.02 Å", "energy_meV_per_magnetic_atom": 0.0}, {"order": "spins opposed in all of the Pu–Pu pairs at 3.89 Å, none at 3.97 Å and all at 8.02 Å", "energy_meV_per_magnetic_atom": 11.9}]}, "structure": {"cell": {"a": 6.894, "b": 11.7, "c": 8.023, "beta": 105.61}, "sites": [["Rb", "4g", 0, 0.1655, 0], ["Mg", "2c", 0, 0, 0.5], ["Pu", "4h", 0, 0.3338, 0.5], ["S", "4i", 0.2658, 0, 0.3153], ["S", "8j", 0.2272, 0.1671, 0.685]], "relaxed_in": "r²SCAN+rVV10", "starting_structure": "a calculated one from the Alexandria database"}, "ground_state": {"method": "r²SCAN+rVV10", "program": "dft", "energy_above_hull_meV_per_atom": 43}, "notes_on_the_results": {"notes": ["By their coarse meshes of k-points, the list's energies can be several meV off.", "The magnetic order is undecided, since the lowest states are too close to rank with confidence. One of them has opposed spins and no net moment, and the values are for another.", "This is the lowest state found from 13 collinear starts. The list's distances and energies, per Pu, are from rougher runs with fewer k-points, on the structure relaxed from parallel spins. With the full k-points, and relaxed only where that promised a gain, the best other state of short period (spins opposed in none of the pairs at 3.89 Å, none at 3.97 Å and all at 8.02 Å) lies 0.1 meV per Pu higher. An order that turns over less often, as with two layers up and two down, or unevenly, as with one spin in four, lies closer to parallel spins, at 0.0 meV per Pu with the full k-points, but isn't counted as the best other state. The list leaves out further states, from +12.0 up."]}}